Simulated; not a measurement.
{"formula": "La10Se19", "space_group": "P4_2/n", "property": "relaxed structure and formation energy", "method": {"name": "r²SCAN+rVV10", "program": "dft"}, "notes": ["A learned potential took the relaxation's first steps, and DFT finished it. No distortion of lower symmetry was looked for, except any that an order of spins or orbitals brings, so the crystal may be unstable against one.", "The hull is built from a list of measured and predicted phases of these elements, in the same method. Most of those were relaxed by a learned potential and then loosely by DFT, which in a few left the potential's cell as it was.", "A label such as La1 counts that element's sites, in the structure's order.", "The formation energy is relative to double hcp La and trigonal Se.", "Our list of phases has no other structure of this formula, so none was compared."], "caution": "Some of these results are doubtful; see the notes after them.", "values": {"formation_energy_eV_per_atom": -2.102, "energy_above_hull_meV_per_atom": 0, "cohesive_energy_eV_per_atom": 5.33, "band_gap_eV": 0.79, "gap_is_direct": false, "least_direct_gap_eV": 0.89, "density_g_per_cm3": 6.27, "volume_Å3_per_atom": 26.41, "magnetic_order": "none", "dimensions_of_bonding": 3, "is_polar": false, "nearest_neighbours_Å": {"Se–Se": 2.51, "La–Se": 3.03}, "neighbours": {"La1": "9 Se at 3.06 to 3.19 Å", "La2": "9 Se at 3.07 to 3.29 Å", "La3": "8 Se at 3.03 to 3.22 Å", "Se1": "4 La at 3.10 Å", "Se2, Se4 and Se5": "5 La at 3.03 to 3.15 Å", "Se3": "2 Se at 2.51 and 2.93 Å and 4 La at 3.10 to 3.28 Å", "Se6": "2 Se at 2.51 and 2.93 Å and 4 La (1 at 3.05, 2 at 3.15 and 1 at 3.29 Å)"}, "lowest_mixture_of_other_formulas": [{"formula": "LaSe2", "space_group": "P2_1/c", "share_of_atoms": 0.828, "formation_energy_eV_per_atom": -2.043, "structure_is_from": "the Materials Project"}, {"formula": "La2Se3", "space_group": "Pnma", "share_of_atoms": 0.172, "formation_energy_eV_per_atom": -2.356, "structure_is_by_analogy": true}], "energy_above_that_mixture_meV_per_atom": -5}, "structure": {"origin_choice": 2, "cell": {"a": 9.462, "c": 17.107}, "sites": [["La", "4e", 0.75, 0.25, 0.1153], ["La", "8g", 0.043, 0.1528, 0.3795], ["La", "8g", 0.0543, 0.1482, 0.8964], ["Se", "2a", 0.25, 0.25, 0.25], ["Se", "4e", 0.75, 0.25, 0.4341], ["Se", "8g", 0.028, 0.6786, 0.2504], ["Se", "8g", 0.0486, 0.1522, 0.0736], ["Se", "8g", 0.0525, 0.1488, 0.5631], ["Se", "8g", 0.0708, 0.6145, 0.7492]], "relaxed_in": "r²SCAN+rVV10", "before_relaxation": {"source": "a calculated one from the Materials Project", "space_group": "P4_2/n", "origin_choice": 2, "cell": {"a": 9.5, "c": 17.184}, "sites": [["La", "4e", 0.75, 0.25, 0.1152], ["La", "8g", 0.043, 0.1528, 0.3794], ["La", "8g", 0.054, 0.148, 0.8965], ["Se", "2a", 0.25, 0.25, 0.25], ["Se", "4e", 0.75, 0.25, 0.434], ["Se", "8g", 0.0281, 0.6788, 0.2503], ["Se", "8g", 0.0486, 0.1516, 0.0736], ["Se", "8g", 0.053, 0.1491, 0.5629], ["Se", "8g", 0.0717, 0.6139, 0.7493]]}}, "notes_on_the_results": {"notes": ["Through their 9 Se, La1 and La2 each share faces with 4 La, edges with 8 La, and corners with 4 La. Through its 8 Se, La3 shares faces with 3 La, edges with 7 La, and corners with 6 La.", "The relaxed crystal is itself among the listed phases, one from the Materials Project, and the Materials Project or the COD lists a sample in its space group.", "No moments survive from a start with parallel spins.", "The band gap is indirect, from a point near k = (0.2, 0.07, 0.33) to Γ. At their nearest, the two edges' k-points lie 0.19 Å⁻¹ apart. The least direct gap lies at a point near k = (0.08, 0.03, 0). Here k is in the reciprocal axes of the conventional cell.", "At its size, the gap in r²SCAN+rVV10 is typically 20 to 40% too narrow, by our tests, and can be under half the real one."], "on_the_method": {"known_error": "On compounds with a large volume per atom in our tests, it missed measured formation enthalpies by 0.06 eV per atom and volumes by 1.7% on average. Its competing phases and elements may have used any of our builds. Put on one zero, their energies agreed within 0.13 meV per atom in nine of ten, but about one magnetic run in fifty ended in another state."}}, "run_times": {"relaxation_and_ground_state": ["The learned potential PET-MAD, first guess at the structure, which DFT may not use (58 atoms): 15 s on 4 vCPUs (AMD EPYC).", "r²SCAN+rVV10 single point, 2 runs (58 atoms): 83 s (32 k-points) and 1.8 min (8 k-points, spin-polarised) on 4 vCPUs.", "r²SCAN+rVV10 single point (58 atoms, 36 k-points): 38 s on 16 vCPUs (AMD EPYC).", "r²SCAN+rVV10 relaxation (58 atoms, 18 k-points, 5 steps): 5 s on one H100 GPU.", "r²SCAN+rVV10 single point with band energies, 2 runs (58 atoms, 18 k-points): 5 s (bands at 25 k-points) and 5 s (bands at 26 k-points) on one H100 GPU.", "r²SCAN+rVV10 single point with band energies (58 atoms, 18 k-points, bands at 18 k-points): 42 s on 16 vCPUs (Intel Xeon 6975P-C).", "r²SCAN+rVV10 single point with band energies, 2 runs (58 atoms, 18 k-points, bands at 10 k-points): 2.6 to 4.2 min each on 4 vCPUs (Intel Xeon).", "Together these used 62 vCPU-minutes and 14 s of an H100."]}}